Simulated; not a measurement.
{"series": "Permittivity and gap: perovskite CaMO₃, as a (001) film at −3% biaxial strain", "what_changes": "M", "about": "These values are gathered from the members' own records, and the series may have further members that aren't given here. A pair of members is compared in the methods that have both. The methods disagree on it if two put it in opposite orders, each by more than any stated margin, and it's otherwise too close to tell if one is within that margin. Signs are counted likewise. A percentage is null where the mean size is within the margin. Agreement between methods doesn't show that they're right.", "quantities": [{"quantity": "1000 over the static permittivity normal to the film", "methods_and_checks": [{"for": ["Hf", "Zr"], "about": "DFT in VASP at 0 K, in small ordered cells, from structures that the learned potential PET-MAD proposed. Each functional has its own relaxations. A ferroelectric cell's permittivity is that of one frozen domain. So a dopant or strain that makes it more polar can lower it here, and yet raise it at room temperature, by bringing the Curie point nearer. No such permittivity has a check against measurements. Of the checks against measurements that bear on such cells, r²SCAN+rVV10 passed 2 and missed 1, as the members' records say."}, {"for": ["Ti"], "about": "DFT in VASP at 0 K, in small ordered cells, from structures that the learned potential PET-MAD proposed. Each functional has its own relaxations. A ferroelectric cell's permittivity is that of one frozen domain. So a dopant or strain that makes it more polar can lower it here, and yet raise it at room temperature, by bringing the Curie point nearer. No such permittivity has a check against measurements. Of the checks against measurements that bear on such cells, r²SCAN+rVV10 passed 2 and missed 3, as the members' records say. Undoped CaTiO₃'s permittivity in r²SCAN+rVV10 is about 290 to 590 along its axes, against a measured 170 at room temperature (quoted by Železný and others)."}], "members": [{"member": "Hf", "r²SCAN+rVV10": 32.4, "PBEsol": 28.7, "LDA": 30.7}, {"member": "Ti", "note": "By formal charges, its ions' shifts give a polarisation in µC/cm² of 19.7 in r²SCAN+rVV10, 21.5 in PBEsol and 16.6 in the LDA. Its own record lists a doubt.", "r²SCAN+rVV10": 23.5, "PBEsol": 26.5, "LDA": 18.5}, {"member": "Zr", "r²SCAN+rVV10": 24.2, "PBEsol": 21.5, "LDA": 24.5}], "agreement": {"margin": 0.4, "all methods": {"on_each_member's_sign": {"agree": 3, "disagree": 0}, "on_each_pair's_order": {"agree": 2, "disagree": 1}}, "PBEsol against r²SCAN+rVV10": {"on_each_member's_sign": {"agree": 3, "disagree": 0}, "on_each_pair's_order": {"agree": 2, "disagree": 1}, "mean_difference": -1.13, "mean_absolute_difference_as_percent_of_the_mean_size": 11.7, "mean_absolute_difference_in_changes_between_members_as_percent_of_their_mean_size": 75.3}, "LDA against r²SCAN+rVV10": {"on_each_member's_sign": {"agree": 3, "disagree": 0}, "on_each_pair's_order": {"agree": 3, "disagree": 0}, "mean_difference": -2.13, "mean_absolute_difference_as_percent_of_the_mean_size": 8.7, "mean_absolute_difference_in_changes_between_members_as_percent_of_their_mean_size": 59.6}}}, {"quantity": "1000 over the mean static permittivity", "methods_and_checks": [{"for": ["Hf", "Zr"], "about": "DFT in VASP at 0 K, in small ordered cells, from structures that the learned potential PET-MAD proposed. Each functional has its own relaxations. A ferroelectric cell's permittivity is that of one frozen domain. So a dopant or strain that makes it more polar can lower it here, and yet raise it at room temperature, by bringing the Curie point nearer. No such permittivity has a check against measurements. Of the checks against measurements that bear on such cells, r²SCAN+rVV10 passed 2 and missed 1, as the members' records say."}, {"for": ["Ti"], "about": "DFT in VASP at 0 K, in small ordered cells, from structures that the learned potential PET-MAD proposed. Each functional has its own relaxations. A ferroelectric cell's permittivity is that of one frozen domain. So a dopant or strain that makes it more polar can lower it here, and yet raise it at room temperature, by bringing the Curie point nearer. No such permittivity has a check against measurements. Of the checks against measurements that bear on such cells, r²SCAN+rVV10 passed 2 and missed 3, as the members' records say. Undoped CaTiO₃'s permittivity in r²SCAN+rVV10 is about 290 to 590 along its axes, against a measured 170 at room temperature (quoted by Železný and others)."}], "members": [{"member": "Hf", "r²SCAN+rVV10": 38.9, "PBEsol": 34.5, "LDA": 35.4}, {"member": "Ti", "note": "By formal charges, its ions' shifts give a polarisation in µC/cm² of 19.7 in r²SCAN+rVV10, 21.5 in PBEsol and 16.6 in the LDA. Its own record lists a doubt.", "r²SCAN+rVV10": 19.9, "PBEsol": 19.9, "LDA": 19.3}, {"member": "Zr", "r²SCAN+rVV10": 28.7, "PBEsol": 25.3, "LDA": 26.4}], "agreement": {"margin": 0.5, "all methods": {"on_each_member's_sign": {"agree": 3, "disagree": 0}, "on_each_pair's_order": {"agree": 3, "disagree": 0}}, "PBEsol against r²SCAN+rVV10": {"on_each_member's_sign": {"agree": 3, "disagree": 0}, "on_each_pair's_order": {"agree": 3, "disagree": 0}, "mean_difference": -2.6, "mean_absolute_difference_as_percent_of_the_mean_size": 8.9, "mean_absolute_difference_in_changes_between_members_as_percent_of_their_mean_size": 23.2}, "LDA against r²SCAN+rVV10": {"on_each_member's_sign": {"agree": 3, "disagree": 0}, "on_each_pair's_order": {"agree": 3, "disagree": 0}, "mean_difference": -2.13, "mean_absolute_difference_as_percent_of_the_mean_size": 7.3, "mean_absolute_difference_in_changes_between_members_as_percent_of_their_mean_size": 15.3}}}, {"quantity": "the permittivity between fields of ±1 MV/cm normal to the film", "methods_and_checks": [{"for": ["Hf", "Zr"], "about": "DFT in VASP at 0 K, in small ordered cells, from structures that the learned potential PET-MAD proposed. Each functional has its own relaxations. For such cells it has no check against measurements."}, {"for": ["Ti"], "about": "DFT in VASP at 0 K, in small ordered cells, from structures that the learned potential PET-MAD proposed. Each functional has its own relaxations. Of the checks against measurements that bear on such cells, r²SCAN+rVV10 passed none and missed 1, as the members' records say."}], "members": [{"member": "Hf", "r²SCAN+rVV10": 30.8, "PBEsol": 34.9, "LDA": 32.6}, {"member": "Ti", "note": "Its own record lists a doubt.", "r²SCAN+rVV10": 43.6, "PBEsol": 37.8, "LDA": 59.7}, {"member": "Zr", "r²SCAN+rVV10": 40.6, "PBEsol": 47.0, "LDA": 40.4}], "agreement": {"margin": 1.2, "all methods": {"on_each_member's_sign": {"agree": 3, "disagree": 0}, "on_each_pair's_order": {"agree": 2, "disagree": 1}}, "PBEsol against r²SCAN+rVV10": {"on_each_member's_sign": {"agree": 3, "disagree": 0}, "on_each_pair's_order": {"agree": 2, "disagree": 1}, "mean_difference": 1.57, "mean_absolute_difference_as_percent_of_the_mean_size": 14.2, "mean_absolute_difference_in_changes_between_members_as_percent_of_their_mean_size": 95.3}, "LDA against r²SCAN+rVV10": {"on_each_member's_sign": {"agree": 3, "disagree": 0}, "on_each_pair's_order": {"agree": 3, "disagree": 0}, "mean_difference": 5.9, "mean_absolute_difference_as_percent_of_the_mean_size": 15.7, "mean_absolute_difference_in_changes_between_members_as_percent_of_their_mean_size": 127.3}}}, {"quantity": "the gap, in eV", "methods_and_checks": ["DFT in VASP at 0 K, in small ordered cells, from structures that the learned potential PET-MAD proposed. Each functional has its own relaxations, but for the hybrids and any G₀W₀, which are on the r²SCAN+rVV10 structures. Of the checks against measurements that bear on such cells, HSE06 passed 1 and missed none, as the members' records say."], "members": [{"member": "Hf", "r²SCAN+rVV10": 5.0, "PBEsol": 4.39, "LDA": 4.35, "HSE06": 6.14, "dielectric-dependent hybrid": 6.65}, {"member": "Ti", "note": "Its own record lists a doubt.", "r²SCAN+rVV10": 3.15, "PBEsol": 2.74, "LDA": 2.66, "HSE06": 4.31, "dielectric-dependent hybrid": 4.29}, {"member": "Zr", "r²SCAN+rVV10": 4.55, "PBEsol": 3.98, "LDA": 3.99, "HSE06": 5.67, "dielectric-dependent hybrid": 6.07}], "agreement": {"margin": 0.02, "all methods": {"on_each_member's_sign": {"agree": 3, "disagree": 0}, "on_each_pair's_order": {"agree": 3, "disagree": 0}}, "PBEsol against r²SCAN+rVV10": {"on_each_member's_sign": {"agree": 3, "disagree": 0}, "on_each_pair's_order": {"agree": 3, "disagree": 0}, "mean_difference": -0.53, "mean_absolute_difference_as_percent_of_the_mean_size": 12.5, "mean_absolute_difference_in_changes_between_members_as_percent_of_their_mean_size": 10.8}, "LDA against r²SCAN+rVV10": {"on_each_member's_sign": {"agree": 3, "disagree": 0}, "on_each_pair's_order": {"agree": 3, "disagree": 0}, "mean_difference": -0.567, "mean_absolute_difference_as_percent_of_the_mean_size": 13.4, "mean_absolute_difference_in_changes_between_members_as_percent_of_their_mean_size": 8.6}, "HSE06 against r²SCAN+rVV10": {"on_each_member's_sign": {"agree": 3, "disagree": 0}, "on_each_pair's_order": {"agree": 3, "disagree": 0}, "mean_difference": 1.14, "mean_absolute_difference_as_percent_of_the_mean_size": 26.9, "mean_absolute_difference_in_changes_between_members_as_percent_of_their_mean_size": 2.2}, "dielectric-dependent hybrid against r²SCAN+rVV10": {"on_each_member's_sign": {"agree": 3, "disagree": 0}, "on_each_pair's_order": {"agree": 3, "disagree": 0}, "mean_difference": 1.44, "mean_absolute_difference_as_percent_of_the_mean_size": 33.9, "mean_absolute_difference_in_changes_between_members_as_percent_of_their_mean_size": 27.6}}}]}